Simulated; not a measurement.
{"formula": "Sc6IrAg5", "space_group": "Cmmm", "property": "optical response and colour of a metal", "method": {"name": "r²SCAN", "program": "dft", "known_error": "In our tests on 21 metals, its reflectance near 633 nm missed the measured one by 4 percentage points in the median, but by 19 to 28 in copper, TiN and AuAl₂, and in an earlier test by 38 in VN."}, "notes": ["The spectrum is that of independent particles, without local fields or spin–orbit coupling. The free electrons' damping isn't calculated, but taken as 0.1 eV. The transitions between bands are smeared by 0.1 eV, and their lifetimes, which would smooth peaks and dips, are left out.", "A reflectance is a flat surface's at normal incidence, and the colour is that of its mirror reflection in daylight. They and ε are means over polarisations. The film is free-standing and has that mean ε, and the sunlight is AM1.5G. The sphere is far smaller than the wavelength, and a value for a range is a mean over photon energy. The dip is the lowest clear local minimum from 390 to 750 nm, and its place is only rough.", "r²SCAN puts the filled d bands of Ag too high, so any transitions from them begin too low, in a true metal by some tenths of an eV.", "The lowest plasmon is taken as the first energy at which ε₁ rises through zero with an ε₂ under 2, or under 5 if that zero is sharp. The strongest peak of energy loss can lie far higher. Over 8 eV ε₁ often grazes zero, so the plasmon can be many eV wide, and another zero could have counted. Its energy hasn't been tested against measurement."], "structure": {"cell": {"a": 4.77, "b": 14.351, "c": 6.771}, "sites": [["Sc", "4k", 0, 0, 0.2343], ["Sc", "8n", 0, 0.3413, 0.2428], ["Ir", "2b", 0.5, 0, 0], ["Ag", "2c", 0.5, 0, 0.5], ["Ag", "4i", 0, 0.1738, 0], ["Ag", "4j", 0, 0.1678, 0.5]], "relaxed_in": "r²SCAN", "starting_structure": "a calculated one from the Alexandria database"}, "values": {"unscreened_plasma_energy_of_free_electrons_eV": 4.24, "least_unscreened_plasma_energy_over_polarisations_eV": 3.67, "polarisation_of_plasmon_and_onset": "along c", "lowest_plasmon_eV": 11.4, "interband_onset_eV": null, "reflectance_percent": {"450 nm": 33, "550 nm": 38, "633 nm": 50, "650 nm": 52}, "permittivity_at_633_nm": {"ε1": -3.5, "ε2": 8.6}, "dip_in_reflectance": {"wavelength_nm": 490, "reflectance_percent": 31}, "interband_ε2": {"0.5 eV": 64, "0.75 eV": 22, "1 eV": 12, "1.25 eV": 10, "1.5 eV": 10, "2 eV": 8.0, "3 eV": 8.5, "5 eV": 6.7}, "plasmonic_quality_−ε1/ε2_at_633_nm": 0.41, "colour_CIELAB": {"L*": 69, "a*": 10, "b*": 9, "C*": 13}, "sunlight_absorbed_by_an_opaque_piece_percent": 42, "daylight_through_a_10_nm_film_percent": 51, "width_of_hyperbolic_range_eV": 0.0, "absorption_of_a_small_sphere_in_water_um2_per_um3": {"400 to 700 nm": 25, "700 to 1350 nm": 9.2}, "mean_interband_ε2_from_800_to_2500_nm": 19}, "ground_state": {"method": "r²SCAN", "program": "dft", "energy_above_hull_meV_per_atom": 8, "magnetic_order": "none"}, "notes_on_the_results": {"notes": ["The free electrons' plasma energy is 4.24 eV (4.1 along a, 3.7 along b and 4.8 along c). The plasmon is given for light polarised along c, where the crystal conducts best. That polarisation's ε₁ first rises through zero at 2.31 eV, but with an ε₂ of 6.7 that is too damped to count as a plasmon. The lowest zero that is sharp, or has little loss, is the plasmon at 11.40 eV.", "Up to 8 eV, the mean ε₂ of the transitions between bands has local peaks of 9.8 at 3.4 eV and 9.8 at 6.3 eV. For light polarised along c, the ε₂ of the transitions between bands is already over 1 at 0.3 eV, the lowest energy that is looked at, so no onset is given. A clear window, in which it stays under 1 just above the plasmon, is looked for only where the plasmon lies under 5 eV.", "At 633 nm, depending on the polarisation, it reflects 52% along a, 52% along b and 47% along c, a contrast of 5 points.", "Between 0.5 and 5 eV, a small sphere of it in water absorbs with its most prominent peak at 2.23 eV, where its cross-section for each volume is 31 μm² per μm³ and ε is −1.2 + 6.5i for the polarisation that absorbs most. By 5 eV that cross-section has risen further, to 58. The sphere's plasmon needs ε₁ near −3.5 and a small ε₂.", "From 3.50 eV to 3.86 eV, ε₁ is negative for one polarisation and positive for another, and that is the widest of several such stretches. But to count as hyperbolic it has to be larger in size than ε₂ in both, and no such range is 0.05 eV wide. Within that stretch it comes nearest at 3.64 eV, where ε is −0.35 + 8.2i along a, 0.78 + 10i along b and 0.90 + 8.0i along c."]}, "run_times": {"this_property": ["r²SCAN single point with independent-particle optics (12 atoms, 270 k-points, 135-point k-mesh for the optics, 194 bands, k·p interpolation between the k-points): 1.9 min on 4 vCPUs (AMD EPYC)."]}}